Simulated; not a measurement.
{"formula": "CaMg2Bi2", "space_group": "P-3m1", "property": "self-trapping of a carrier as a small polaron", "of": {"carrier": "electron"}, "method": {"name": "r²SCAN+rVV10 supercell at one k-point, searched from several distortions in PBEsol, with the carrier's self-interaction avoided by taking its energy from an orbital of the distorted, neutral cell and its forces from a run with a twentieth of it", "program": "VASP 6.6.1, with our DFT code for the permittivities", "known_error": "In 34 cases in oxides and halides, of which only three were free holes, it agreed with measurement on whether a carrier traps itself."}, "notes": ["A starting distortion around a single atom was calculated for Ca and Mg, and for no other element.", "The values leave out spin–orbit coupling.", "The remaining notes are on the crystal's structure and ground state.", "The ground state's two gaps alone don't show whether spin–orbit coupling has inverted the bands.", "Without spin–orbit coupling, the gap in r²SCAN+rVV10 of a compound of Pb, Bi or Po can be far wider than the real one, as it is in PbTe and Bi₂Te₃.", "With spin–orbit coupling a gap in r²SCAN+rVV10 is usually too narrow, unless the bands are inverted, so it needn't be nearer the real one than the gap without."], "values": {"trapping_energy_eV": 0.0}, "structure": {"cell": {"a": 4.735, "c": 7.652}, "sites": [["Ca", "1a", 0, 0, 0], ["Mg", "2d", "1/3", "2/3", 0.3715], ["Bi", "2d", "1/3", "2/3", 0.7591]], "relaxed_in": "r²SCAN+rVV10", "starting_structure": "a measured one from the Crystallography Open Database"}, "ground_state": {"method": "r²SCAN+rVV10", "program": "our DFT code", "energy_above_hull_meV_per_atom": 0, "magnetic_order": "none"}, "notes_on_the_results": {"notes": ["The supercell has 50 atoms, and its images lie 11.2 Å apart. In that cell, at one mean-value k-point, away from Γ, VASP relaxed two starting distortions with PBEsol, in which none bound the electron, and then the likeliest of them with r²SCAN+rVV10. In r²SCAN+rVV10, at that k-point, the undistorted cell's lowest empty orbital is 43% on Ca, 36% on Bi and 22% on Mg, counting only what lies within spheres about the atoms, which would miss much of it if it is s-like.", "No self-trapped electron was found. From the likeliest starting structure it spread too far to count as localised in both functionals, even when the forces that it exerts on the atoms were artificially increased. So the trapping energy is given as 0. A large polaron, wider than the cell, isn't ruled out."]}, "run_times": {"this_property": ["Our DFT code, r²SCAN single point, 2 runs (5 atoms): 6 s (75 k-points) and 9 s (288 k-points) on 4 vCPUs (Intel Xeon).", "Our DFT code, r²SCAN single point with band energies, 2 runs (5 atoms, 75 k-points): 6 s (bands at 25 k-points) and 10 s (bands at 68 k-points) on 4 vCPUs (Intel Xeon).", "Our DFT code, r²SCAN DFPT Γ-point phonons, permittivity and Born charges with their ground state (5 atoms, 196 k-points, further k-points of its own for the field's response): 39 s on 16 vCPUs (AMD EPYC)."]}}